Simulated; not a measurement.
{"property": "hyperfine couplings of a paramagnetic defect, as ESR and ENDOR would see them", "host": "bixbyite Y₂O₃", "formula": "Y2O3", "defect": "N on a site of O next to Si on a site of Y", "symbol": "N_O–Si_Y", "charge": 1, "spin_S": "1/2", "lies_on": "site 2 of Y's 2 kinds (6 O at a mean 2.28 Å in the crystal)", "method": "Every coupling is calculated by DFT, and not measured, in the plane-wave PAW program VASP 6.6.1 (a patched build), with the tensors as in Szász, Hornos, Marsman and Gali (Phys. Rev. B 88, 075202). Each is under its method's name: the screened hybrid HSE06; DD-PBE0, an unscreened hybrid with a share of 1/ε∞ = 0.267 of exact exchange (with ε∞ from r²SCAN in our DFT code); the meta-GGA r²SCAN; or the GGA PBEsol. With less exact exchange a trapped carrier tends to spread further. The cell has 160 sites, on r²SCAN's lattice from our DFT code, with the Γ point alone, a cutoff of 400 eV and the PAW files N, O, Si_GW and Y_sv. The starting structure and the spin came from an earlier search over sites, shapes and spins, in r²SCAN and HSE06 in our DFT code. HSE06 relaxed it at that spin, aiming at forces under 0.05 eV/Å. Each method was then made self-consistent at that one structure and spin, from HSE06's orbitals. The contact term includes VASP's perturbative term for the core's polarisation at N and O, which VASP finds with a GGA's potential in every method. It leaves out the frozen core's polarisation at Si and Y. The calculation is scalar-relativistic, with no spin–orbit coupling, and so has no g shift and no orbital term. It has no vibrations either. Nuclear spins, moments and abundances are from EasySpin's table, after Stone (IAEA INDC(NDS)-0658 and 0650).", "lab_check": "For nuclei other than transition-metal guests' own, the method passed its check against 73 measured couplings of 45 centres: HSE06's median error in a coupling's size was 7%, with 65 within 30%. DD-PBE0's was 7%, r²SCAN's 10% and PBEsol's 19%. HSE06's median error in 16 measured quadrupole couplings' sizes was 8%, and 58 of 71 centres had the point group of their source's model. Signs weren't checked, and many of the measured values were read from abstracts or from others' tables. Another 8 measured centres have no finished calculation.", "known_error": "In tests in HSE06 on a few centres, the largest coupling of the atom with the most spin changed by up to 7% in a cell twice as large (5 centres, in SiC, AlN, Si₃N₄ and HfO₂), by up to 3% with a higher cutoff and finer grids (9 centres), and by under 1% when relaxed further (10). In the first two of those tests, weaker couplings changed by up to 11% and 6%. All of those were at the Γ point. For five more centres in smaller cells of InGaZnO₄, In₂O₃ and ZnO, three of them at a mean-value point, the higher cutoff and finer grids changed none by over 4%. In narrower gaps the spin reaches further, and the errors are larger: for Se⁺ in Si, in PBEsol, 512 sites on a mesh changed the nearest Si's coupling by about 20%, and a weaker one by over a factor of two. Each PAW file was tested on a few small radicals or free ions, against all-electron X2C in PySCF in the same functional, with the coupling's operator by our own code. Each isotope below has VASP's error in a for the worst test with s-like spin, and for the worst with pure p or d spin, whose a comes from polarisation alone, where there was such a test. Those errors are percentages of the all-electron HSE06 value, and a positive one lies on the side away from zero. With p or d spin, much of r²SCAN's and PBEsol's difference from HSE06 in a is this error in the core's treatment, so b and the atoms' spins compare the functionals more fairly. The field gradients weren't tested in that way. Quadrupole couplings of B, Zn, Ga, Ge and In may be somewhat off. Searching 61 defects again, with three times the random moves, found a lower state at 7 of their 183 stable charges (4%).", "definitions": "Couplings are for H = S·A·I, with the state's whole spin S, and include the sign of the isotope's magnetic moment. The isotropic part a is the contact term. The axial part b is half of the dipolar principal value of largest size, so an axial tensor has a + 2b along its axis and a − b across it. At g = 2, 28.0 MHz splits a line by 1 mT. Vzz is the electric field gradient's principal value of largest size, and η is |Vxx − Vyy|/|Vzz|. In the methods other than HSE06, b and Vzz are from the principal values whose axes lie nearest to HSE06's. An atom's spin is the net spin, in electrons, of all the space that is nearer to it than to any other atom, so a vacancy's is shared among its neighbours. The parts by angular momentum are those within its PAW sphere, which misses much of a diffuse orbital and can take in some of a neighbour's. Places are in Å from the defect's middle. They and the axes are in the Cartesian frame of the primitive cell below. A small v is a vacancy.", "notes": ["A list of an atom's neighbours stops at twelve, so more can lie within its range of lengths."], "structure_in_HSE06": {"in_words": "One Si lies 0.42 Å from a 6-fold site of Y, with 3 O at 1.69 Å and 1 N at 1.78 Å. One N lies 0.75 Å from a 4-fold site of O, with 1 Si at 1.78 Å, 3 Y at 2.62 to 2.70 Å and 8 O at 2.69 to 3.24 Å. Those two atoms are 1.78 Å apart.", "atoms_as_element_x_y_z_spin": ["Si 0.41 -0.54 -0.58 0.00", "N -0.41 0.54 0.58 0.86", "O -0.44 -1.56 -1.62 0.00", "O 1.45 0.36 -1.56 0.00", "O 1.41 -1.44 0.43 0.03", "Y 0.39 2.51 2.11 -0.01", "Y -2.34 2.17 -0.24 0.01", "Y -2.33 -0.59 2.10 0.00", "O -1.40 1.22 -1.94 0.06", "O -1.48 -2.28 1.04 0.01", "O -0.93 3.69 0.65 0.01"]}, "spin_on_all_atoms_by_element": {"HSE06": {"N": 0.86, "O": 0.14, "Si": 0.0, "Y": 0.01}, "DD-PBE0": {"N": 0.86, "O": 0.13, "Si": 0.0, "Y": 0.01}, "r²SCAN": {"N": 0.84, "O": 0.16, "Si": 0.0, "Y": 0.0}, "PBEsol": {"N": 0.77, "O": 0.22, "Si": 0.0, "Y": 0.01}}, "isotopes": {"¹⁴N": {"I": "1", "γ/2π_MHz/T": 3.078, "Q_barn": 0.02044, "natural_abundance_percent": 99.632, "tests_on_radicals": {"with s-like spin": {"all_electron_a_in_HSE06_MHz": 127, "VASP's_error_percent": {"HSE06": 2, "r²SCAN": 13, "PBEsol": 5}}, "with pure p spin": {"all_electron_a_in_HSE06_MHz": 26.2, "VASP's_error_percent": {"HSE06": 6, "r²SCAN": 67, "PBEsol": 22}}, "VASP's_error_in_b_in_HSE06_percent": 3}}, "²⁹Si": {"I": "1/2", "γ/2π_MHz/T": -8.465, "natural_abundance_percent": 4.6832, "tests_on_radicals": {"with s-like spin": {"all_electron_a_in_HSE06_MHz": -416, "VASP's_error_percent": {"HSE06": 1, "r²SCAN": -5, "PBEsol": 2}}, "with pure p spin": {"all_electron_a_in_HSE06_MHz": -145, "VASP's_error_percent": {"HSE06": 3, "r²SCAN": -15, "PBEsol": 8}}, "VASP's_error_in_b_in_HSE06_percent": -1}}, "¹⁷O": {"I": "5/2", "γ/2π_MHz/T": -5.774, "Q_barn": -0.0256, "natural_abundance_percent": 0.038, "tests_on_radicals": {"with s-like spin": {"all_electron_a_in_HSE06_MHz": -275, "VASP's_error_percent": {"HSE06": 3, "r²SCAN": 15, "PBEsol": 6}}, "with pure p spin": {"all_electron_a_in_HSE06_MHz": -58.8, "VASP's_error_percent": {"HSE06": 5, "r²SCAN": 69, "PBEsol": 19}}, "VASP's_error_in_b_in_HSE06_percent": 2}}, "⁸⁹Y": {"I": "1/2", "γ/2π_MHz/T": -2.095, "natural_abundance_percent": 100.0, "tests_on_radicals": {"with pure d spin": "none", "with s-like spin": {"all_electron_a_in_HSE06_MHz": -782, "VASP's_error_percent": {"HSE06": 3, "r²SCAN": 4, "PBEsol": 3}}, "VASP's_error_in_b_in_HSE06_percent": 8}}}, "about_the_shells": "No symmetry was imposed on the runs. The approximate point group has those of the crystal's operations that keep the nearby atoms within 0.07 Å (0.2 Å in a flexible network, if its bonds match), and the main spins and their couplings within 15%, in HSE06 or on a mesh if one was run. Spins and tensors are averaged over it, since the supercell and its k-point often have less symmetry than the defect. Where they split like nuclei by more than that, the group found is too low. A shell is the nuclei of one element that lie about as far from the defect's middle and whose principal values match within about 5% of the largest, by symmetry or by chance. Its values are their mean, and its place, neighbours and axis are those of one of them. Only the defect's own atoms, those with the most spin and the most strongly coupled are given, and none that lies nearly as close to the defect's image in the next cell. The values are for one frozen structure, whose spin can be gathered on fewer atoms than ESR finds. A real centre that hops or tunnels between like distortions shows their average, and one on another of the host's sites may differ.", "approximate_point_group": "C1", "shells": [{"nucleus": "¹⁴N", "count": 1, "role": "the defect's own and the one with the most spin in HSE06", "place_Å": "-0.41 0.54 0.58", "neighbours": "1 Si at 1.78 Å and 3 Y at 2.62 to 2.70 Å", "spin_on_each_atom": {"HSE06": 0.859, "DD-PBE0": 0.864, "r²SCAN": 0.839, "PBEsol": 0.768}, "spin_in_its_sphere_in_HSE06": {"s": 0.019, "p": 0.531}, "isotropic_a_MHz": {"HSE06": 23.2, "DD-PBE0": 23.5, "r²SCAN": 48.1, "PBEsol": 18.6}, "core's_part_of_a_in_HSE06_MHz": -38.2, "axial_b_MHz": {"HSE06": 37.6, "DD-PBE0": 37.7, "r²SCAN": 37.4, "PBEsol": 33.3}, "principal_values_in_HSE06_MHz": [98.4, -15.0, -13.7], "axis_of_b_in_HSE06": "0.41 -0.53 0.74", "quadrupole_coupling_eQVzz/h_MHz": {"HSE06": 5.37, "DD-PBE0": 5.39, "r²SCAN": 5.2, "PBEsol": 4.76}, "η_in_HSE06": 0.54}, {"nucleus": "²⁹Si", "count": 1, "role": "the defect's own", "place_Å": "0.41 -0.54 -0.58", "from_the_nearest_atom_with_the_most_spin_Å": 1.78, "neighbours": "3 O at 1.69 Å and 1 N at 1.78 Å", "spin_on_each_atom": {"HSE06": -0.001, "DD-PBE0": -0.001, "r²SCAN": -0.004, "PBEsol": -0.001}, "spin_in_its_sphere_in_HSE06": {"s": -0.004, "p": -0.006, "d": 0.004}, "isotropic_a_MHz": {"HSE06": 36.6, "DD-PBE0": 37.0, "r²SCAN": 37.8, "PBEsol": 33.5}, "axial_b_MHz": {"HSE06": 0.65, "DD-PBE0": 0.65, "r²SCAN": 0.56, "PBEsol": 0.75}, "principal_values_in_HSE06_MHz": [37.9, 36.3, 35.7], "axis_of_b_in_HSE06": "0.90 0.40 -0.18"}, {"nucleus": "¹⁷O", "count": 1, "place_Å": "-1.40 1.22 -1.94", "from_the_nearest_atom_with_the_most_spin_Å": 2.79, "neighbours": "3 Y at 2.16 to 2.19 Å", "spin_on_each_atom": {"HSE06": 0.064, "DD-PBE0": 0.062, "r²SCAN": 0.074, "PBEsol": 0.103}, "spin_in_its_sphere_in_HSE06": {"s": 0.002, "p": 0.055}, "isotropic_a_MHz": {"HSE06": -16.5, "DD-PBE0": -16.6, "r²SCAN": -20.2, "PBEsol": -13.2}, "core's_part_of_a_in_HSE06_MHz": 9.08, "axial_b_MHz": {"HSE06": -10.8, "DD-PBE0": -10.5, "r²SCAN": -12.3, "PBEsol": -15.7}, "principal_values_in_HSE06_MHz": [-38.1, -5.77, -5.71], "axis_of_b_in_HSE06": "0.50 -0.36 0.79", "quadrupole_coupling_eQVzz/h_MHz": {"HSE06": -0.82, "DD-PBE0": -0.82, "r²SCAN": -0.97, "PBEsol": -1.39}, "η_in_HSE06": 0.88}, {"nucleus": "¹⁷O", "count": 1, "place_Å": "1.41 -1.44 0.43", "from_the_nearest_atom_with_the_most_spin_Å": 2.69, "neighbours": "1 Si at 1.69 Å and 3 Y at 2.41 to 2.52 Å", "spin_on_each_atom": {"HSE06": 0.032, "DD-PBE0": 0.032, "r²SCAN": 0.037, "PBEsol": 0.042}, "spin_in_its_sphere_in_HSE06": {"s": 0.001, "p": 0.028}, "isotropic_a_MHz": {"HSE06": -10.1, "DD-PBE0": -10.3, "r²SCAN": -11.7, "PBEsol": -7.98}, "core's_part_of_a_in_HSE06_MHz": 4.6, "axial_b_MHz": {"HSE06": -5.86, "DD-PBE0": -5.78, "r²SCAN": -6.64, "PBEsol": -6.99}, "principal_values_in_HSE06_MHz": [-21.9, -4.31, -4.25], "axis_of_b_in_HSE06": "-0.60 0.68 0.42", "quadrupole_coupling_eQVzz/h_MHz": {"HSE06": -3.2, "DD-PBE0": -3.21, "r²SCAN": -3.0, "PBEsol": -2.9}, "η_in_HSE06": 0.32}, {"nucleus": "¹⁷O", "count": 1, "place_Å": "1.46 0.89 3.18", "from_the_nearest_atom_with_the_most_spin_Å": 3.22, "neighbours": "4 Y at 2.22 to 2.36 Å", "spin_on_each_atom": {"HSE06": 0.014, "DD-PBE0": 0.014, "r²SCAN": 0.016, "PBEsol": 0.02}, "spin_in_its_sphere_in_HSE06": {"s": 0.001, "p": 0.012}, "isotropic_a_MHz": {"HSE06": -4.37, "DD-PBE0": -4.38, "r²SCAN": -5.38, "PBEsol": -3.99}, "core's_part_of_a_in_HSE06_MHz": 1.87, "axial_b_MHz": {"HSE06": -2.43, "DD-PBE0": -2.4, "r²SCAN": -2.9, "PBEsol": -3.16}, "principal_values_in_HSE06_MHz": [-9.23, -1.95, -1.92], "axis_of_b_in_HSE06": "0.61 0.33 0.72", "quadrupole_coupling_eQVzz/h_MHz": {"HSE06": 0.88, "DD-PBE0": 0.9, "r²SCAN": 0.98, "PBEsol": 0.92}, "η_in_HSE06": 0.55}, {"nucleus": "⁸⁹Y", "count": 1, "place_Å": "-2.34 2.17 -0.24", "from_the_nearest_atom_with_the_most_spin_Å": 2.66, "neighbours": "5 O at 2.16 to 2.35 Å and 1 N at 2.66 Å", "spin_on_each_atom": {"HSE06": 0.011, "DD-PBE0": 0.011, "r²SCAN": 0.01, "PBEsol": 0.01}, "spin_in_its_sphere_in_HSE06": {"p": 0.008, "d": 0.005, "f": 0.003}, "isotropic_a_MHz": {"HSE06": -3.18, "DD-PBE0": -3.34, "r²SCAN": -2.37, "PBEsol": -0.48}, "axial_b_MHz": {"HSE06": -2.07, "DD-PBE0": -2.09, "r²SCAN": -2.23, "PBEsol": -1.88}, "principal_values_in_HSE06_MHz": [-7.33, -1.13, -1.09], "axis_of_b_in_HSE06": "0.72 -0.60 0.36"}, {"nucleus": "⁸⁹Y", "count": 1, "place_Å": "0.39 2.51 2.11", "from_the_nearest_atom_with_the_most_spin_Å": 2.62, "neighbours": "5 O at 2.22 to 2.30 Å and 1 N at 2.62 Å", "spin_on_each_atom": {"HSE06": -0.005, "DD-PBE0": -0.005, "r²SCAN": -0.006, "PBEsol": -0.005}, "spin_in_its_sphere_in_HSE06": {"s": -0.001, "p": -0.003, "d": -0.004}, "isotropic_a_MHz": {"HSE06": 4.82, "DD-PBE0": 4.87, "r²SCAN": 5.89, "PBEsol": 4.48}, "axial_b_MHz": {"HSE06": 0.18, "DD-PBE0": 0.19, "r²SCAN": 0.27, "PBEsol": 0.12}, "principal_values_in_HSE06_MHz": [5.18, 4.72, 4.56], "axis_of_b_in_HSE06": "0.37 0.42 0.83"}, {"nucleus": "¹⁷O", "count": 1, "place_Å": "-3.40 3.36 -1.77", "from_the_nearest_atom_with_the_most_spin_Å": 4.73, "neighbours": "4 Y at 2.21 to 2.30 Å", "spin_on_each_atom": {"HSE06": 0.005, "DD-PBE0": 0.004, "r²SCAN": 0.006, "PBEsol": 0.01}, "spin_in_its_sphere_in_HSE06": {"p": 0.004}, "isotropic_a_MHz": {"HSE06": -2.65, "DD-PBE0": -2.62, "r²SCAN": -3.11, "PBEsol": -3.21}, "core's_part_of_a_in_HSE06_MHz": 0.68, "axial_b_MHz": {"HSE06": -0.99, "DD-PBE0": -0.95, "r²SCAN": -1.23, "PBEsol": -1.7}, "principal_values_in_HSE06_MHz": [-4.64, -1.74, -1.58], "axis_of_b_in_HSE06": "-0.47 0.69 -0.56", "quadrupole_coupling_eQVzz/h_MHz": {"HSE06": 0.93, "DD-PBE0": 0.93, "r²SCAN": 0.96, "PBEsol": 0.92}, "η_in_HSE06": 0.91}], "agreement_between_methods": {"about": "Each is against HSE06. The overlap is 1 − Σ|s − s′|/Σ(|s| + |s′|) over all atoms, and is 1 where their spins are the same. The counts and the mean are over the shells above that have a principal value of 5 MHz or more in HSE06, and the mean is of the changes' sizes, in the principal value whose axis lies nearest to that of HSE06's largest. DD-PBE0 has nearly HSE06's share of exact exchange in this host, so their agreement is little test.", "DD-PBE0": {"overlap_of_the_atoms'_spins": 1.0, "shells_with_the_same_sign_of_a": "7 of 7", "same_strongest_shell": true, "mean_change_in_the_largest_principal_value_percent": 1}, "r²SCAN": {"overlap_of_the_atoms'_spins": 0.97, "shells_with_the_same_sign_of_a": "7 of 7", "same_strongest_shell": true, "mean_change_in_the_largest_principal_value_percent": 16}, "PBEsol": {"overlap_of_the_atoms'_spins": 0.91, "shells_with_the_same_sign_of_a": "7 of 7", "same_strongest_shell": true, "mean_change_in_the_largest_principal_value_percent": 14}}, "host_crystal": {"space_group": "Ia-3", "primitive_cell_Å": ["5.3045 5.3045 5.3045", "5.3045 -5.3045 -5.3045", "-5.3045 5.3045 -5.3045"], "supercell_matrix": [[-1, 1, 0], [0, -1, 1], [1, 2, 1]], "nearest_image_Å": 15}, "run_times": ["a rough start in PBEsol or PBEsol+U, an HSE06 relaxation, and the couplings in HSE06 and then in the three other methods, in VASP (160 atoms): 5,314 s on 32 vCPUs (Intel Xeon)."]}